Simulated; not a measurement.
{"formula": "Li2CaCeBr8", "space_group": "P-1", "property": "band gap", "method": {"name": "HSE06, without phonons or spin–orbit coupling, but for the values that name the coupling", "program": "dft", "known_error": "In our three tests on gaps that end in an empty f level, HSE06 without spin–orbit coupling lay 0 to 1.1 eV above the measured optical gap."}, "notes": ["HSE06's band edges were sought on its k-mesh, at points where the ground state's bands lie at or near their edges, and where its own levels pointed to a narrower gap. So a place that symmetry doesn't fix is usually taken from those bands, and is only rough.", "The change that spin–orbit coupling makes to the gap is from HSE06 made self-consistent with it.", "Coordinates of k are in the reciprocal axes of the conventional cell.", "The remaining notes are on the crystal's structure and ground state.", "r²SCAN leaves the 4f electron of trivalent Ce at the Fermi level, which can make an insulator a metal. A partly filled 4f shell has several states in r²SCAN, and a calculation can end in one that is up to 0.1 eV per atom above the lowest."], "caution": "The crystal's structure or ground state is in some doubt; see the notes after the results.", "values": {"band_gap_eV": 2.25, "gap_type": "indirect, but nearly direct", "valence_top_at": "near k = (−0.18, 0.26, 0.32)", "conduction_bottom_at": "zone-boundary point k = (0, 0.5, 0.5)", "least_direct_gap_eV": 2.28, "least_direct_gap_at": "near k = (−0.18, 0.26, 0.32)", "band_gap_with_spin_orbit_eV": 2.07, "gap_type_with_spin_orbit": "indirect", "valence_top_with_spin_orbit_at": "Γ", "least_direct_gap_with_spin_orbit_eV": 2.11}, "structure": {"cell": {"a": 6.782, "b": 6.847, "c": 8.523, "alpha": 73.05, "beta": 89.74, "gamma": 77.74}, "sites": [["Li", "2i", 0.4532, 0.3535, 0.1729], ["Ca", "1a", 0, 0, 0], ["Ce", "1b", 0, 0, 0.5], ["Br", "2i", 0.0982, 0.2613, 0.1954], ["Br", "2i", 0.1205, 0.2339, 0.684], ["Br", "2i", 0.3818, 0.7515, 0.5407], ["Br", "2i", 0.395, 0.7431, 0.0672]], "relaxed_in": "r²SCAN+rVV10", "starting_structure": "a calculated one from the Alexandria database"}, "ground_state": {"method": "r²SCAN+rVV10", "program": "dft", "energy_above_hull_meV_per_atom": 39, "band_gap_eV": 1.12, "magnetic_order": "none"}, "notes_on_the_results": {"notes": ["At their nearest, the two edges' k-points lie 0.27 Å⁻¹ apart.", "The remaining notes are on the crystal's structure and ground state.", "Its Ce comes out tetravalent, with no moment, which is doubtful in a compound without N, O, F or Cl: in our tests Ce was trivalent in all 30 such compounds that had a gap and a measured structure, though most of their formulas ask for that. So the real crystal, if it exists, may have moments on Ce, and then a narrower gap or none, whatever the method's usual error."]}, "run_times": {"this_property": ["HSE06 single point with band energies (12 atoms, 48 k-points, bands at 5 k-points): 2.2 min on 32 vCPUs (Intel Xeon).", "HSE06 single point with band energies (12 atoms, 12 k-points, bands at 7 k-points): 1.9 min on 16 vCPUs (Intel Xeon).", "r²SCAN+SOC single point with band energies (12 atoms, 18 k-points, with a search for the band edges over many further k-points): 14 s on 16 vCPUs (Intel Xeon).", "HSE06+SOC single point with band energies (12 atoms, 12 k-points, bands at 3 k-points): 18 min on 16 vCPUs (Intel Xeon).", "r²SCAN single point (12 atoms, 36 k-points): 16 s on 4 vCPUs (Intel Xeon).", "r²SCAN single point (12 atoms, 120 k-points): 10 s on 16 vCPUs (Intel Xeon).", "r²SCAN single point with band energies, 3 runs (12 atoms, 36 k-points): from 10 s (bands at 30 k-points) to 17 s (bands at 106 k-points) on 16 vCPUs (Intel Xeon), summing to 40 s.", "Together these used 6.7 vCPU-hours."]}}